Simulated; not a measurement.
{"formula": "Ti2O(AsO4)2·H2O", "space_group": "C2", "property": "relaxed structure and formation energy", "method": {"name": "r²SCAN", "program": "dft", "known_error": "On oxides and halides in our tests, it missed measured formation enthalpies by 0.07 eV per atom and volumes by 1% on average. Its competing phases and elements may have used any of our builds. Put on one zero, their energies agreed within 0.13 meV per atom in nine of ten, but about one magnetic run in fifty ended in another state."}, "notes": ["A learned potential took the relaxation's first steps, and DFT finished it. No distortion of lower symmetry was looked for, except any that an order of spins or orbitals brings, so the crystal may be unstable against one.", "The hull is built from a list of measured and predicted phases of these elements, in the same method. Most of those were relaxed by a learned potential and then loosely by DFT, which in a few left the potential's cell as it was.", "In our tests the cohesive energies of 22 transition metals missed by 0.4 eV per atom on average, and a compound carries its elements' errors in proportion.", "A label such as As1 counts that element's sites, in the structure's order.", "In a wide-gap oxide of Ti, V, Nb, Ta, Mo or W, the gap in r²SCAN is typically 0 to 15% below the measured edge of absorption, by our tests."], "values": {"formation_energy_eV_per_atom": -2.027, "energy_above_hull_meV_per_atom": 0, "cohesive_energy_eV_per_atom": 5.04, "band_gap_eV": 3.65, "gap_is_direct": false, "least_direct_gap_eV": 3.75, "density_g_per_cm3": 3.69, "volume_Å3_per_atom": 11.47, "magnetic_order": "none", "dimensions_of_bonding": 3, "is_polar": true, "nearest_neighbours_Å": {"H–O": 0.98, "As–O": 1.68, "Ti–O": 1.79}, "neighbours": {"Ti": "6 O (5 at 1.79 to 1.97 and 1 at 2.39 Å) [TiO₆ octahedron, uneven bonds, angles 77 to 100°]", "H": "1 O at 0.98 Å, facing 1 O at 2.00 Å (O–H···O 146°)", "As1 and As2": "4 O at 1.68 to 1.69 Å [AsO₄ tetrahedron, angles 105 to 112°]", "O1": "2 Ti at 1.79 Å (150° apart)", "O2": "2 H at 0.98 Å (101° apart) and 2 Ti at 2.39 Å (Ti–O–Ti 135°)", "O3, O4, O5 and O6": "1 As at 1.68 to 1.69 Å and 1 Ti at 1.92 to 1.97 Å (As–O–Ti 134 to 149°)"}, "shortest_distances_of_other_pairs_Å": {"Ti–Ti": 3.45}, "lowest_mixture_of_other_formulas": [{"formula": "Ti2O(AsO4)2·2H2O", "space_group": "P-1", "share_of_atoms": 0.594, "formation_energy_eV_per_atom": -1.87, "structure_is_by_analogy": true}, {"formula": "TiAs2O7", "space_group": "P2_1/c", "share_of_atoms": 0.312, "formation_energy_eV_per_atom": -1.896, "structure_is_from": "the Materials Project"}, {"formula": "TiO2", "space_group": "I4_1/amd", "share_of_atoms": 0.094, "formation_energy_eV_per_atom": -3.326, "structure_is_from": "the Materials Project"}], "energy_above_that_mixture_meV_per_atom": -12}, "structure": {"cell": {"a": 7.695, "b": 7.154, "c": 7.534, "beta": 117.76}, "sites": [["Ti", "4c", 0.2207, 0, 0.218], ["H", "4c", 0.054, 0.2837, 0.438], ["As", "2a", 0, 0.6031, 0], ["As", "2b", 0, 0.8741, 0.5], ["O", "2a", 0, 0.0657, 0], ["O", "2b", 0, 0.3709, 0.5], ["O", "4c", 0.1107, 0.4646, 0.9037], ["O", "4c", 0.1155, 0.0166, 0.4113], ["O", "4c", 0.1663, 0.736, 0.1873], ["O", "4c", 0.1685, 0.7421, 0.6842]], "relaxed_in": "r²SCAN", "before_relaxation": {"source": "a guess, made by putting other elements into another crystal's structure, and relaxing or resizing it with learned potentials", "space_group": "P2_1", "cell": {"a": 7.563, "b": 7.244, "c": 7.662, "beta": 117.46}, "sites": [["Ti", "2a", 0.217, 0, 0.468], ["Ti", "2a", 0.2183, 0.5019, 0.9706], ["H", "2a", 0.4322, 0.2101, 0.8049], ["H", "2a", 0.4403, 0.72, 0.2994], ["As", "2a", 0.0012, 0.3949, 0.251], ["As", "2a", 0.4999, 0.6311, 0.7499], ["O", "2a", 0.0001, 0.4355, 0.7516], ["O", "2a", 0.0965, 0.032, 0.6389], ["O", "2a", 0.1002, 0.5332, 0.1431], ["O", "2a", 0.185, 0.7639, 0.9157], ["O", "2a", 0.1874, 0.2622, 0.4162], ["O", "2a", 0.3172, 0.761, 0.5799], ["O", "2a", 0.3181, 0.2615, 0.0808], ["O", "2a", 0.4091, 0.4894, 0.8641], ["O", "2a", 0.4098, 0.9874, 0.363], ["O", "2a", 0.4993, 0.1296, 0.7516]]}}, "notes_on_the_results": {"notes": ["The crystal's relaxation began in space group P2_1 with 32 atoms in the primitive cell, and ended within 0.03 Å of the higher symmetry of space group C2.", "Through its 6 O, Ti shares corners with 2 Ti (Ti–O–Ti 135 to 150°) and 4 As. Through its 4 O, each As shares corners with 4 Ti.", "The formation energy is relative to ω-Ti (lower in r²SCAN than its usual form), H₂ molecules, black As (not its usual form) and O₂ molecules.", "The TiO₂ in the mixture lies 14 meV per atom below its usual form, which is in space group P4_2/mnm (COD 9001681).", "No other structure of this formula was found to lie lower.", "No moments survive from a start with parallel spins.", "The band gap is indirect, from the zone-boundary point k = (0.5, 0.5, −0.5) to the zone-boundary point k = (0, 1, 0). The least direct gap lies at the zone-boundary point k = (0.5, 0.5, −0.5). Here k is in the reciprocal axes of the conventional cell."]}, "run_times": {"relaxation_and_ground_state": ["The learned potential PET-MAD, first guess at the structure, which DFT may not use (32 atoms): 29 s on 4 vCPUs (AMD EPYC).", "r²SCAN single point, 2 runs: 13 s (16 atoms, 243 k-points) and 29 s (32 atoms, 36 k-points, spin-polarised) on 16 vCPUs (Intel Xeon).", "r²SCAN single point (16 atoms, 63 k-points, spin-polarised): 19 s on 4 vCPUs (Intel Xeon).", "r²SCAN relaxation, 3 runs: from 8 s (16 atoms, 63 k-points, 2 steps) to 45 s (32 atoms, 36 k-points, 8 steps) on 16 vCPUs (Intel Xeon), summing to 86 s.", "r²SCAN single point with band energies (16 atoms, 63 k-points, bands at 110 k-points): 20 s on 16 vCPUs (Intel Xeon).", "r²SCAN single point with band energies, 2 runs (16 atoms, 63 k-points): 16 s (bands at 15 k-points) and 19 s (bands at 39 k-points) on 4 vCPUs (Intel Xeon).", "Together these used 45 vCPU-minutes."]}}